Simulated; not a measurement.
{"formula": "Au4SnBi", "space_group": "F-43m", "property": "orbital make-up of the electronic states", "method": {"name": "r²SCAN, with Löwdin's projections of the states", "program": "our DFT code", "known_error": "In our tests on 61 crystals, our DFT code and VASP agreed within 0.05 eV on a centre and 1 point on a share nine times in ten, but another choice of orbitals often changes a share by 10 to 60% of itself, and typically moves a centre by 0.1 eV, or by 0.3 for an early metal's d and 0.7 for a metal's p."}, "notes": ["Our DFT code projects the states on free atoms' orbitals, made orthogonal by Löwdin's method, and our own script averages over energy, so counts and shares are approximate.", "A shell's centre is the mean energy of the middle 80% of its filled states, over all its element's atoms, and its marks are the means around their 10% and 90% points. Its count includes its share of the bonds, so a formally empty shell has one too.", "Energies are from the Fermi level, and states are counted down to −12 eV, or −17 for Sn 5s, Sn 5p, Bi 6s and Bi 6p. A shell may have gaps between its marks, so its centre is a mean and needn't be a level. Weight in a distant band can pull a mark far out, and the centre too.", "Densities of states are of both spins, and are converged to about 5%, except beside narrow peaks and in dips. Those at the Fermi level are averaged over about 0.1 eV, so beside a steep edge they take in its tail.", "The rest of the states lies in shells that aren't named, such as most elements' outer s, or in no orbital, as between the atoms. Most metals' empty p shells aren't projected on, so their neighbours' counts and shares take in part of that weight.", "These states are calculated without spin–orbit coupling, which would split Au 5d, Bi 6p and Sn 5p."], "values": {"filled_shells": {"Au 5d": {"electrons_per_atom": 9.7, "centre_eV": -4.32, "lower_mark_eV": -6.1, "upper_mark_eV": -2.5}, "Sn 5s": {"electrons_per_atom": 1.9, "centre_eV": -6.48, "lower_mark_eV": -8.7, "upper_mark_eV": -1.9}, "Sn 5p": {"electrons_per_atom": 2.4, "centre_eV": -3.43, "lower_mark_eV": -7.7, "upper_mark_eV": -0.7}, "Bi 6s": {"electrons_per_atom": 2.0, "centre_eV": -10.85, "lower_mark_eV": -12.0, "upper_mark_eV": -4.3}, "Bi 6p": {"electrons_per_atom": 3.1, "centre_eV": -3.26, "lower_mark_eV": -7.2, "upper_mark_eV": -0.5}}, "states_at_the_fermi_level_per_eV_per_atom": 0.29, "mean_states_per_eV_per_atom_in_ranges_from_the_fermi_level": {"−1.5 to 0 eV": 0.56, "−0.3 to 0 eV": 0.32, "0 to 0.3 eV": 0.33, "0 to 1.5 eV": 0.3}, "shares_at_the_fermi_level_percent": {"Bi 6p": 32, "Sn 5p": 19, "Au 5d": 13, "Sn 5s": 6, "Bi 6s": 1, "the rest": 29}, "states_at_the_fermi_level_per_eV_per_atom_of_its_element": {"Au 5d": 0.056, "Sn 5s": 0.11, "Sn 5p": 0.33, "Bi 6s": 0.024, "Bi 6p": 0.55}}, "structure": {"cell": {"a": 7.983}, "sites": [["Au", "16e", 0.625, 0.625, 0.625], ["Sn", "4a", 0, 0, 0], ["Bi", "4c", 0.25, 0.25, 0.25]], "relaxed_in": "r²SCAN", "starting_structure": "a calculated one from the Alexandria database"}, "ground_state": {"method": "r²SCAN", "program": "our DFT code", "energy_above_hull_meV_per_atom": 83, "magnetic_order": "none"}, "notes_on_the_results": {"notes": ["Within 1.5 eV of the Fermi level the density of states, per eV and atom and averaged over about 0.1 eV, is highest (1.45) at −1.30 eV. It stays above half of that from −1.48 to −1.07 eV. Within 1.5 eV of the Fermi level it is lowest (0.22) at +0.60 eV."]}, "run_times": {"this_property": ["Our DFT code, r²SCAN single point with density of states (6 atoms, 8×8×8 k-mesh, 14×14×14 k-mesh for the density of states): 33 s on 4 vCPUs (AMD EPYC)."]}}